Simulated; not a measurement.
{"formula": "Au8Ga2Sn", "space_group": "C2/m", "property": "relaxed structure and formation energy", "method": {"name": "r²SCAN", "program": "dft", "known_error": "On alloys and other crystals with few anions or none in our tests, it missed measured formation enthalpies by 0.05 eV per atom and volumes by 1.5% on average. Its competing phases and elements may have used any of our builds. Put on one zero, their energies agreed within 0.13 meV per atom in nine of ten, but about one magnetic run in fifty ended in another state."}, "notes": ["A learned potential took the relaxation's first steps, and DFT finished it. No distortion of lower symmetry was looked for, except any that an order of spins or orbitals brings, so the crystal may be unstable against one.", "The values with spin–orbit coupling rest on a further run, with no atom moved. All the others leave it out.", "The hull is built from a list of measured and predicted phases of these elements, in the same method. Most of those were relaxed by a learned potential and then loosely by DFT, which in a few left the potential's cell as it was.", "In our tests the cohesive energies of 22 transition metals missed by 0.4 eV per atom on average, and a compound carries its elements' errors in proportion.", "The states at the Fermi level are averaged over about 0.1 eV.", "A label such as Au1 counts that element's sites, in the structure's order.", "The formation energy is relative to fcc Au, α-Ga and grey Sn.", "Our list of phases has no other structure of this formula, so none was compared.", "r²SCAN puts grey tin, the reference for Sn, about 0.1 eV per atom too far below white tin, the metal (against the real difference in Mehl et al., arXiv:2010.07168). So a metal's formation energy can be about 0.1 eV too high for each Sn atom, as our fit to measured intermetallics also finds, with a wide scatter. That changes its energy above the hull only where elemental Sn is a competing phase."], "caution": "Some of these results are doubtful; see the notes after them.", "structure": {"cell": {"a": 17.792, "b": 3.626, "c": 6.766, "beta": 77.03}, "sites": [["Au", "4i", 0.0665, 0, 0.3452], ["Au", "4i", 0.1692, 0, 0.9774], ["Au", "4i", 0.3096, 0, 0.6869], ["Au", "4i", 0.44, 0, 0.3188], ["Ga", "4i", 0.2967, 0, 0.3083], ["Sn", "2a", 0, 0, 0]], "relaxed_in": "r²SCAN", "before_relaxation": {"source": "a calculated one from the Alexandria database", "space_group": "C2/m", "cell": {"a": 17.529, "b": 3.634, "c": 6.702, "beta": 95.97}, "sites": [["Au", "4i", 0.0869, 0, 0.3819], ["Au", "4i", 0.159, 0, 0.9283], ["Au", "4i", 0.3041, 0, 0.7442], ["Au", "4i", 0.4538, 0, 0.3056], ["Ga", "4i", 0.3038, 0, 0.3486], ["Sn", "2a", 0, 0, 0]]}}, "values": {"formation_energy_eV_per_atom": -0.075, "energy_above_hull_meV_per_atom": 34, "cohesive_energy_eV_per_atom": 3.38, "band_gap_eV": 0.0, "states_at_fermi_level_per_eV_per_atom": 0.35, "unenhanced_sommerfeld_coefficient_mJ_per_K2_per_mol_of_atoms": 0.83, "density_g_per_cm3": 14.32, "volume_Å3_per_atom": 19.34, "magnetic_order": "none", "formation_energy_with_spin_orbit_eV_per_atom": -0.074, "band_gap_with_spin_orbit_eV": 0.0, "states_at_fermi_level_with_spin_orbit_per_eV_per_atom": 0.36, "dimensions_of_bonding": 3, "is_polar": false, "nearest_neighbours_Å": {"Au–Ga": 2.57, "Au–Au": 2.74, "Au–Sn": 2.84}, "neighbours": {"Au1": "8 Au at 2.74 to 2.93 Å and 1 Sn at 2.85 Å", "Au2": "2 Ga at 2.62 Å, 4 Au (1 at 2.74, 1 at 2.81 and 2 at 3.00 Å) and 1 Sn at 2.98 Å", "Au3": "3 Ga at 2.62 Å and 6 Au (1 at 2.81, 2 at 2.82 and 3 at 3.00 Å)", "Au4": "1 Ga at 2.57 Å, 2 Sn at 2.84 Å and 5 Au (2 at 2.89, 2 at 2.93 and 1 at 3.00 Å)", "Ga": "6 Au (1 at 2.57 and 5 at 2.62 Å) [distorted trigonal prism]", "Sn": "8 Au (4 at 2.84, 2 at 2.85 and 2 at 2.98 Å) and 2 Sn at 3.63 Å"}, "shortest_distances_of_other_pairs_Å": {"Ga–Ga": 3.29}, "lowest_mixture_of_other_formulas": [{"formula": "Au3Ga2", "space_group": "Pnma", "share_of_atoms": 0.455, "formation_energy_eV_per_atom": -0.187, "structure_is_from": "Alexandria"}, {"formula": "Au", "share_of_atoms": 0.364}, {"formula": "AuSn", "space_group": "P6_3/mmc", "share_of_atoms": 0.182, "formation_energy_eV_per_atom": -0.13, "structure_is_from": "the Materials Project"}], "energy_above_that_mixture_meV_per_atom": 34}, "notes_on_the_results": {"notes": ["The crystal's relaxation moved far from the starting structure.", "Without a learned potential's first steps, DFT ends in a similar structure, which isn't clearly lower.", "No lower state came from starting with parallel spins."]}, "run_times": {"relaxation_and_ground_state": ["The learned potential PET-MAD, first guess at the structure, which DFT may not use (11 atoms): 15 s on 4 vCPUs (AMD EPYC).", "r²SCAN single point, 4 runs (11 atoms): from 21 s (144 k-points, light settings) to 27 s (60 k-points, spin-polarised) on 4 vCPUs (Intel Xeon), summing to 92 s.", "r²SCAN single point, 6 runs (11 atoms): from 9 s (144 k-points, spin-polarised, light settings) to 14 s (480 k-points) on 16 vCPUs, summing to 67 s.", "r²SCAN relaxation, 6 runs (11 atoms): from 13 s (100 k-points, 5 steps) to 69 s (450 k-points, 12 steps) on 16 vCPUs, summing to 4.2 min.", "r²SCAN single point with band energies (11 atoms, 225 k-points, bands at 296 k-points): 21 s on 16 vCPUs (AMD EPYC).", "r²SCAN single point with density of states (11 atoms, 135 k-points, 1,080-point k-mesh for the density of states): 13 s on 16 vCPUs (AMD EPYC).", "r²SCAN+SOC single point with density of states (11 atoms, 135 k-points, 1,080-point k-mesh for the density of states): 61 s on 16 vCPUs (AMD EPYC).", "Together these used 2.0 vCPU-hours."]}}